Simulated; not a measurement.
{"formula": "Mo2O3(PO4)2", "space_group": "P2_1/m", "property": "Bader charges", "method": {"name": "r²SCAN, with Bader's analysis of the density", "program": "our DFT code", "known_error": "In our tests on over 100 crystals, our DFT code's and VASP's mean charges of an element differed by 0.01 e in the median, and by about 0.3 e at most, in perchlorates, where our DFT code's match a calculation with all the electrons."}, "notes": ["Sites are numbered by element in the order of the structure's list, and are given only where an element's atoms differ by 0.05 e or more.", "A Bader charge is not an oxidation state: in a salt it's usually smaller, and in an alloy it also counts how the atoms share the space.", "Our own script averages the atoms' charges, and gives any maximum of the density on a bond between two like atoms of a non-metal or metalloid to those atoms.", "The remaining notes are on the crystal's structure and ground state.", "The gap in r²SCAN is typically 20 to 30% too narrow, by our tests."], "caution": "The crystal's structure or ground state is in some doubt; see the notes after the results.", "structure": {"cell": {"a": 7.54, "b": 6.349, "c": 9.037, "beta": 105.06}, "sites": [["Mo", "2e", 0.1035, 0.25, 0.2142], ["Mo", "2e", 0.3258, 0.25, 0.6496], ["P", "2e", 0.5657, 0.25, 0.3822], ["P", "2e", 0.9913, 0.25, 0.8317], ["O", "2e", 0.1005, 0.25, 0.7048], ["O", "2e", 0.1275, 0.25, 0.9863], ["O", "2e", 0.145, 0.25, 0.4135], ["O", "2e", 0.3996, 0.25, 0.2493], ["O", "2e", 0.4699, 0.25, 0.8225], ["O", "2e", 0.5187, 0.25, 0.5393], ["O", "2e", 0.8734, 0.25, 0.1553], ["O", "4f", 0.1347, 0.5578, 0.199], ["O", "4f", 0.3108, 0.5545, 0.6173]], "relaxed_in": "r²SCAN", "starting_structure": "a calculated one from the Alexandria database"}, "values": {"mean_charges_e": {"Mo": 2.9, "P": 3.9, "O": -1.24}, "charges_of_unlike_sites_e": {"O1": -1.33, "O2": -1.47, "O3": -0.95, "O4": -1.48, "O5": -0.63, "O6": -1.4, "O7": -0.75, "O8": -1.42, "O9": -1.38}, "mean_basin_volumes_Å3": {"Mo": 8.8, "P": 2.8, "O": 15.9}}, "ground_state": {"method": "r²SCAN", "program": "our DFT code", "energy_above_hull_meV_per_atom": 7, "magnetic_order": "none"}, "notes_on_the_results": {"notes": ["The basins leave out 5% of the cell, where the density is under 0.001 electrons per bohr³.", "The remaining notes are on the crystal's structure and ground state.", "The crystal lies 7 meV per atom above another structure of this formula, one built by analogy with a form of W₂P₂O₁₁, in space group Pnma."]}, "run_times": {"this_property": ["Our DFT code, r²SCAN single point with Bader charges (30 atoms, 100 k-points): 27 s on 16 vCPUs (AMD EPYC)."]}}